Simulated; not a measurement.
{"formula": "NaYbP2S6", "space_group": "P-1", "property": "magnetic moments under pressure", "method": {"name": "r²SCAN+rVV10, from cells of slightly less and more volume with the shape and atoms relaxed, at 0 K", "program": "dft", "known_error": "In our tests of r²SCAN on three strongly magnetic metals, the net moment's fall with pressure was within 12% of the measured one in two of them, but three times too small in YFe₂, and in 29 crystals whose d ln m/d ln V was 1 or more, another meta-GGA found no magnetic order in half, and typically differed by a factor of two in the rest."}, "notes": ["The values leave out spin–orbit coupling.", "The remaining notes are on the crystal's structure and ground state.", "r²SCAN binds trivalent Yb too weakly, by about 0.6 eV for each Yb atom beyond its usual error, and divalent YbCl₂ by 0.4, in our tests against measurement. It also puts Yb's filled 4f levels too high, which narrows the gap of a compound of divalent Yb or closes it."], "caution": "Some of these results are doubtful; see the notes after them.", "values": {"log_moment_slope_with_log_volume": null, "hydrostatic_bulk_modulus_GPa": null}, "structure": {"cell": {"a": 6.693, "b": 7.261, "c": 9.741, "alpha": 88.62, "beta": 77.33, "gamma": 88.92}, "sites": [["Na", "2i", 0.0148, 0.3806, 0.2903], ["Yb", "2i", 0.4286, 0.1221, 0.7148], ["P", "2i", 0.2887, 0.0694, 0.0671], ["P", "2i", 0.4394, 0.3945, 0.4386], ["S", "2i", 0.1725, 0.0061, 0.2682], ["S", "2i", 0.1343, 0.2459, 0.9705], ["S", "2i", 0.1737, 0.3054, 0.5632], ["S", "2i", 0.3414, 0.8087, 0.5712], ["S", "2i", 0.3814, 0.8397, 0.9413], ["S", "2i", 0.4175, 0.5163, 0.2545]], "relaxed_in": "r²SCAN+rVV10", "starting_structure": "a calculated one from the Materials Project"}, "ground_state": {"method": "r²SCAN+rVV10", "program": "dft", "energy_above_hull_meV_per_atom": 50, "magnetic_order": "ferromagnetic", "kind_of_order_is_decided_in_this_method": false}, "notes_on_the_results": {"notes": ["Under pressure the cell's shape doesn't follow smoothly, so the numbers that follow may be far off, and don't count as results. With 2% less and more volume (steps of 0.02 in ln V), and the shape and atoms relaxed, in the same magnetic order, the pressure changes by +0.38 and −0.35 GPa, which is a bulk modulus of 18.3 GPa. Each 1% of volume changes a by 0.56%, b by 0.23% and c by 0.29%, and the angles too. The moments are too weak for a slope, at 0.028 μB per atom. From the squeezed cell to the stretched one, the integral of the spin density's size is 0.026, 0.028 and 0.029 μB per atom.", "Its elastic constants didn't settle whether the structure is mechanically stable, and these results are for it with its symmetry kept.", "The remaining notes are on the crystal's structure and ground state.", "The crystal's relaxation moved far from the starting structure.", "The crystal lies 50 meV per atom above another structure of this formula, a measured one (COD 1526108) in space group P-1 too but with its atoms arranged differently.", "The magnetic order is undecided, since the lowest states are too close to rank with confidence. DFT often gives a metal weak moments that the real one lacks, so this one's may not be real.", "Spin–orbit coupling takes the ground state's density of states at the Fermi level from 0.52 to 0.89 per eV per atom. So large a change may come from a sharp peak, and is then unreliable."]}, "run_times": {"this_property": ["r²SCAN+rVV10 relaxation in a fixed cell, with its SCF unconverged, 10 runs (20 atoms, 192 k-points, spin-polarised): 7.2 to 8.6 min each on 16 vCPUs (AMD EPYC), summing to 81 min.", "r²SCAN+rVV10 relaxation in a fixed cell, 10 runs (20 atoms, 192 k-points, spin-polarised): from 25 min (6 steps) to 51 min (7 steps) on 32 vCPUs (AMD EPYC), summing to 7.1 h.", "r²SCAN+rVV10 relaxation in a fixed cell (20 atoms, 192 k-points, spin-polarised, 6 steps): 17 min on 16 vCPUs (AMD EPYC).", "Together these used 254 vCPU-hours."]}}